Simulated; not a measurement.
{"formula": "Tl3Y2CrSe6", "space_group": "C2/m", "property": "relaxed structure and formation energy", "method": {"name": "r²SCAN+rVV10", "program": "our DFT code"}, "notes": ["A learned potential took the relaxation's first steps, and DFT finished it. No distortion of lower symmetry was looked for, except any that an order of spins or orbitals brings, so the crystal may be unstable against one.", "The values with spin–orbit coupling rest on a further run, with no atom moved and the spins started along c. All the others leave it out. In our tests on six compounds, our DFT code and VASP differed by 0.01 eV per atom on average in the coupling's effect on the formation energy.", "The hull is built from a list of measured and predicted phases of these elements, in the same method. Most of those were relaxed by a learned potential and then loosely by DFT, which in a few left the potential's cell as it was.", "In our tests the cohesive energies of 22 transition metals missed by 0.4 eV per atom on average, and a compound carries its elements' errors in proportion.", "Without spin–orbit coupling, which lowers free atoms of Tl, Pb, Bi and Po, the cohesive energy is too high.", "A label such as Tl1 counts that element's sites, in the structure's order.", "Our list of phases has no other structure of this formula, so none was compared.", "Its gap is called direct or indirect in the zone of the magnetic cell, which is twice as large as the crystal's primitive cell and folds its bands.", "Without a U, the gap in r²SCAN+rVV10 of a compound with moments on an open d shell can be several times too narrow.", "r²SCAN+rVV10 can choose the wrong magnetic order, or give one to a crystal that really has none."], "caution": "Some of these results are doubtful; see the notes after them.", "values": {"formation_energy_eV_per_atom": -1.27, "energy_above_hull_meV_per_atom": 42, "cohesive_energy_eV_per_atom": 4.25, "band_gap_eV": 0.39, "gap_is_direct": false, "least_direct_gap_eV": 0.63, "density_g_per_cm3": 6.82, "volume_Å3_per_atom": 26.73, "magnetic_order": "antiferromagnetic", "kind_of_order_is_decided_in_this_method": true, "net_moment_μB_per_formula_unit": 0.0, "formation_energy_with_spin_orbit_eV_per_atom": -1.234, "band_gap_with_spin_orbit_eV": 0.32, "dimensions_of_bonding": 3, "is_polar": false, "nearest_neighbours_Å": {"Cr–Se": 2.61, "Y–Se": 2.84, "Tl–Se": 3.23}, "neighbours": {"Tl1": "6 Se (4 at 3.23 and 2 at 3.36 Å)", "Tl2": "6 Se (2 at 3.23, 2 at 3.25 and 2 at 3.35 Å)", "Y": "6 Se (2 at 2.84, 2 at 2.85 and 2 at 2.87 Å) [YSe₆ octahedron, angles 80 to 95°]", "Cr": "6 Se (4 at 2.61 and 2 at 2.65 Å) [CrSe₆ octahedron]", "Se1": "1 Cr at 2.65 Å, 2 Y at 2.87 Å and 3 Tl (2 at 3.25 and 1 at 3.36 Å)", "Se2": "1 Cr at 2.61 Å, 2 Y at 2.84 and 2.85 Å and 3 Tl (2 at 3.23 and 1 at 3.35 Å)"}, "shortest_distances_of_other_pairs_Å": {"Tl–Tl": 3.9, "Y–Y": 4.0}, "lowest_mixture_of_other_formulas": [{"formula": "TlYSe2", "space_group": "R-3m", "share_of_atoms": 0.667, "formation_energy_eV_per_atom": -1.608, "structure_is_from": "the Materials Project"}, {"formula": "TlCrSe2", "space_group": "P-3m1", "share_of_atoms": 0.333, "formation_energy_eV_per_atom": -0.72, "structure_is_by_analogy": true}], "energy_above_that_mixture_meV_per_atom": 42}, "structure": {"cell": {"a": 6.961, "b": 12.039, "c": 7.993, "beta": 106.74}, "sites": [["Tl", "2a", 0, 0, 0], ["Tl", "4g", 0, 0.3236, 0], ["Y", "4h", 0, 0.1659, 0.5], ["Cr", "2d", 0, 0.5, 0.5], ["Se", "4i", 0.2602, 0, 0.705], ["Se", "8j", 0.2183, 0.3465, 0.6954]], "relaxed_in": "r²SCAN+rVV10", "before_relaxation": {"source": "a calculated one from the Alexandria database", "space_group": "C2/m", "cell": {"a": 7.034, "b": 12.172, "c": 8.077, "beta": 106.84}, "sites": [["Tl", "2a", 0, 0, 0], ["Tl", "4g", 0, 0.3242, 0], ["Y", "4h", 0, 0.1659, 0.5], ["Cr", "2d", 0, 0.5, 0.5], ["Se", "4i", 0.2606, 0, 0.7026], ["Se", "8j", 0.2174, 0.3469, 0.6939]]}}, "notes_on_the_results": {"notes": ["Through its 6 Se, each Tl shares edges with 6 Tl, 4 Y and 2 Cr, and corners with 4 Y and 2 Cr. Through its 6 Se, Y shares edges with 6 Tl, 3 Y and 3 Cr, and corners with 6 Tl. Through its 6 Se, Cr shares edges with 6 Tl and 6 Y, and corners with 6 Tl.", "The formation energy is relative to hcp Tl, hcp Y (ferromagnetic in r²SCAN+rVV10, unlike the real metal; the moments lower that metal by about 40 meV per Y atom), antiferromagnetic bcc Cr and trigonal Se.", "Spin–orbit coupling changes the gap by at most a third, and on average narrows the direct gaps by under a third of the least one, so the bands are taken not to be inverted by it. Its band edges weren't searched for again with spin–orbit coupling, so its gap with that may be too wide."], "on_the_method": {"known_error": "On compounds with a large volume per atom in our tests, it missed measured formation enthalpies by 0.06 eV per atom and volumes by 1.7% on average. Its competing phases and elements may have used any of our builds. Put on one zero, their energies agreed within 0.13 meV per atom in nine of ten, but about one magnetic run in fifty ended in another state."}}, "run_times": {"relaxation_and_ground_state": ["The learned potential PET-OMat, first guess at the structure, which DFT may not use (12 atoms): 7 s on 4 vCPUs (Intel Xeon).", "Our DFT code, r²SCAN+rVV10 single point, 5 runs (12 atoms): from 20 s (36 k-points, light settings) to 28 s (42 k-points, spin-polarised, light settings) on 4 vCPUs (Intel Xeon), summing to 1.9 min.", "Our DFT code, r²SCAN+rVV10 single point, 7 runs (spin-polarised): from 8 s (12 atoms, 48 k-points, light settings) to 29 s (12 atoms, 192 k-points) on 16 vCPUs (Intel Xeon), summing to 2.2 min.", "Our DFT code, r²SCAN+rVV10 relaxation, 4 runs (spin-polarised): from 18 s (12 atoms, 108 k-points, 2 steps) to 48 s (24 atoms, 80 k-points, 2 steps) on 16 vCPUs (Intel Xeon), summing to 2.2 min.", "Our DFT code, r²SCAN+rVV10 single point with band energies, 4 runs (24 atoms, spin-polarised): from 26 s (24 k-points, bands at 12 k-points) to 2.4 min (80 k-points, bands at 78 k-points) on 16 vCPUs (Intel Xeon), summing to 4.8 min.", "Our DFT code, r²SCAN+rVV10+SOC single point with band energies (24 atoms, 24 k-points, bands at 12 k-points): 84 s on 16 vCPUs (Intel Xeon).", "Together these used 3.0 vCPU-hours."]}}